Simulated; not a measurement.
{"formula": "Yb(BH4)2", "space_group": "P4_2/m", "property": "relaxed structure and formation energy", "method": {"name": "r²SCAN", "program": "our DFT code", "known_error": "On compounds other than oxides and halides in our tests, it missed measured formation enthalpies by 0.06 eV per atom and volumes by 1.6% on average. Its competing phases and elements may have used any of our builds. Put on one zero, their energies agreed within 0.13 meV per atom in nine of ten, but about one magnetic run in fifty ended in another state."}, "notes": ["The values with spin–orbit coupling rest on a further run, with no atom moved. All the others leave it out. In our tests on six compounds, our DFT code and VASP differed by 0.01 eV per atom on average in the coupling's effect on the formation energy.", "The hull is built from a list of measured and predicted phases of these elements, in the same method. Most of those were relaxed by a learned potential and then loosely by DFT, which in a few left the potential's cell as it was.", "The formation energy leaves out zero-point energy, which matters with so much hydrogen.", "A label such as H1 counts that element's sites, in the structure's order.", "The formation energy is relative to fcc Yb, α-rhombohedral B and H₂ molecules.", "r²SCAN binds trivalent Yb too weakly, by about 0.6 eV for each Yb atom beyond its usual error, and divalent YbCl₂ by 0.4, in our tests against measurement.", "With spin–orbit coupling a gap in r²SCAN is usually too narrow, so it needn't be nearer the real one than the gap without."], "structure": {"cell": {"a": 6.632, "c": 4.323}, "sites": [["Yb", "2c", 0, 0.5, 0], ["B", "4j", 0.2769, 0.1855, 0], ["H", "4j", 0.0943, 0.1701, 0], ["H", "4j", 0.3354, 0.0115, 0], ["H", "8k", 0.2763, 0.6638, 0.2707]], "relaxed_in": "r²SCAN", "before_relaxation": {"source": "a calculated one from the Open Quantum Materials Database", "space_group": "P-4", "cell": {"a": 6.614, "c": 4.222}, "sites": [["Yb", "2g", 0, 0.5, 0.2383], ["B", "4h", 0.1874, 0.2849, 0.742], ["H", "4h", 0.0101, 0.3359, 0.7275], ["H", "4h", 0.1051, 0.8238, 0.199], ["H", "4h", 0.2749, 0.3158, 0.49], ["H", "4h", 0.2777, 0.377, 0.95]]}}, "values": {"formation_energy_eV_per_atom": -0.373, "energy_above_hull_meV_per_atom": 14, "cohesive_energy_eV_per_atom": 3.38, "band_gap_eV": 1.11, "gap_is_direct": false, "least_direct_gap_eV": 1.13, "density_g_per_cm3": 3.54, "volume_Å3_per_atom": 8.64, "magnetic_order": "none", "formation_energy_with_spin_orbit_eV_per_atom": -0.363, "band_gap_with_spin_orbit_eV": 0.61, "least_direct_gap_with_spin_orbit_eV": 0.61, "dimensions_of_bonding": 3, "is_polar": false, "nearest_neighbours_Å": {"B–H": 1.21, "Yb–H": 2.28}, "neighbours": {"Yb": "10 H (2 at 2.28, 4 at 2.42 and 4 at 2.43 Å)", "B": "4 H (1 at 1.21 and 3 at 1.22 Å)", "H1": "1 B at 1.21 Å and 1 Yb at 2.28 Å", "H2": "1 B at 1.22 Å and 2 Yb at 2.42 Å", "H3": "1 B at 1.22 Å and 1 Yb at 2.43 Å"}, "lowest_mixture_of_other_formulas": [{"formula": "Yb(BH4)3", "space_group": "Fm-3c", "share_of_atoms": 0.857, "formation_energy_eV_per_atom": -0.254, "structure_is_by_analogy": true}, {"formula": "Yb2H5", "space_group": "I4_1/amd", "share_of_atoms": 0.118, "formation_energy_eV_per_atom": -0.674, "structure_is_by_analogy": true}, {"formula": "YbB6", "space_group": "Pm-3m", "share_of_atoms": 0.025, "formation_energy_eV_per_atom": -0.491, "structure_is_from": "the Materials Project"}], "energy_above_that_mixture_meV_per_atom": -64}, "notes_on_the_results": {"notes": ["DFT reaches this structure both by itself and after a learned potential has taken the relaxation's first steps. No distortion of lower symmetry was looked for, except any that an order of spins or orbitals brings, so the crystal may be unstable against one.", "The crystal's relaxation began in space group P-4 with 22 atoms in the primitive cell, and ended within 0.03 Å of the higher symmetry of space group P4_2/m.", "Through its 10 H, Yb shares edges with 2 Yb and 4 B, and corners with 2 B. Through its 4 H, B shares edges with 2 Yb, and a corner with 1 Yb.", "The crystal lies 14 meV per atom above another structure of this formula, one built by analogy with a form of CaB₂H₈, in space group C2/c. That structure has a formation energy of −0.388 eV per atom and 8.9 Å³ per atom, and is listed with 22 atoms in its primitive cell. On its own mesh of k-points, that structure's gap is 1.1 eV in r²SCAN.", "No moments survive from a start with parallel spins.", "The band gap is indirect, from M to Γ. The least direct gap lies at Γ. r²SCAN puts ytterbium's filled 4f states too high, so the real gap may be much wider than r²SCAN's."]}, "run_times": {"relaxation_and_ground_state": ["The learned potential PET-MAD, first guess at the structure, which DFT may not use (22 atoms): 12 s on 4 vCPUs (AMD EPYC).", "Our DFT code, r²SCAN single point, 3 runs (22 atoms): from 9 s (45 k-points) to 21 s (48 k-points, spin-polarised) on 4 vCPUs (Intel Xeon), summing to 51 s.", "Our DFT code, r²SCAN relaxation, 2 runs (22 atoms): 10 s (45 k-points, 5 steps) and 24 s (48 k-points, 8 steps) on 4 vCPUs (Intel Xeon).", "Our DFT code, r²SCAN relaxation (22 atoms, 192 k-points, 2 steps): 8 s on 16 vCPUs (Intel Xeon).", "Our DFT code, r²SCAN single point with band energies (22 atoms, 48 k-points, bands at 69 k-points): 5 s on 16 vCPUs (Intel Xeon).", "Our DFT code, r²SCAN single point with band energies, 2 runs (22 atoms, 48 k-points): 11 s (bands at 10 k-points) and 15 s (bands at 29 k-points) on 4 vCPUs (Intel Xeon).", "Our DFT code, r²SCAN+SOC single point with band energies, 2 runs (22 atoms, 45 k-points): 10 s (with a search for the band edges over many further k-points) and 11 s (bands at 10 k-points) on 16 vCPUs (Intel Xeon).", "Together these used 17 vCPU-minutes."]}}